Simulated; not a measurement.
{"formula": "PdUCl6", "space_group": "C2/m", "property": "magnetic ground state among collinear orders", "method": {"name": "r²SCAN+rVV10", "program": "dft", "known_error": "On compounds of Ce, Yb and the actinides in our tests, it told rightly whether a magnet has a net moment or is an antiferromagnet in 29 of 41, and gave moments to 30 of 43 that have no magnetic order. Its competing phases and elements may have used any of our builds. Put on one zero, their energies agreed within 0.13 meV per atom in nine of ten, but about one magnetic run in fifty ended in another state."}, "notes": ["The moments are spins alone, and a site's is that within a sphere whose radius is about 0.4 of its atom's shortest bond.", "A label such as Cl1 counts that element's sites, in the structure's order.", "The values with spin–orbit coupling rest on a further run, with no atom moved and the spins started along c. All the others leave it out. A small change in an actinide's spin doesn't show that the coupling matters little.", "A partly filled 5f shell has several states in r²SCAN, and a calculation can end in one that is up to 0.1 eV per atom above the lowest, with another gap and another ranking of the magnetic orders. In our tests against measurement, r²SCAN bound uranium's fluorides and chlorides too strongly, by 0.06 to 0.24 eV per atom, and most at its highest valences.", "The moments on uranium are the spins alone, without the orbital moment, which opposes the spin and is usually as large or larger. The real moments on uranium, and their order, may be quite different, or they may vanish.", "The fillings of the 5f orbitals in these states weren't compared, so some of the difference between them may not be a coupling of the spins.", "r²SCAN puts the filled 5f levels of uranium too high and the empty ones too low, so the real gap may be much wider than r²SCAN's, as it was by 1.5 to 2 eV in our tests of three dioxides."], "caution": "Some of these results are doubtful; see the notes after them.", "values": {"magnetic_order": "antiferromagnetic", "kind_of_order_is_decided_in_this_method": true, "net_moment_μB_per_formula_unit": 0.0, "site_moments_μB": {"Pd": [0.66, -0.66], "U": [1.21, -1.21], "Cl1": [0.05, -0.05], "Cl2": [0.08, -0.08, 0.02, -0.02]}, "with_spin_orbit": {"sizes_of_spin_moments_μB": {"Pd": 0.66, "U": 1.1}}, "without_it_on_the_same_k_points": {"sizes_of_spin_moments_μB": {"Pd": 0.66, "U": 1.21}}, "list_of_orders": [{"order": "the ground state's order (spins opposed in half of the Pd–U pairs at 3.50 Å, all at 5.49 Å and 3/4 of the Pd–Pd pairs at 6.34 Å)", "energy_meV_per_magnetic_atom": -22}, {"order": "spins opposed in half of the Pd–U pairs at 3.50 Å, half at 5.49 Å and half of the Pd–Pd pairs at 6.34 Å", "energy_meV_per_magnetic_atom": -16.9}, {"order": "spins opposed in half of the Pd–U pairs at 3.50 Å, half at 5.49 Å and none of the Pd–Pd pairs at 6.34 Å", "energy_meV_per_magnetic_atom": -16.9}, {"order": "parallel spins", "energy_meV_per_magnetic_atom": 0}, {"order": "Pd opposed to U (spins opposed in all of the Pd–U pairs at 3.50 Å, all at 5.49 Å and none of the Pd–Pd pairs at 6.34 Å)", "energy_meV_per_magnetic_atom": 2.3}]}, "structure": {"cell": {"a": 6.457, "b": 10.915, "c": 7.021, "beta": 122.88}, "sites": [["Pd", "2a", 0, 0, 0], ["U", "2c", 0, 0, 0.5], ["Cl", "4i", 0.4608, 0, 0.7304], ["Cl", "8j", 0.0005, 0.1662, 0.24]], "relaxed_in": "r²SCAN+rVV10", "starting_structure": "a calculated one from the Alexandria database"}, "ground_state": {"method": "r²SCAN+rVV10", "program": "dft", "energy_above_hull_meV_per_atom": 49}, "notes_on_the_results": {"notes": ["By their coarse meshes of k-points, the list's energies can be several meV off.", "Spins are opposed in half of the Pd–U pairs at 3.51 Å. The pairs that Cl bridges at over 140° are Pd–Cl–U at 5.42 Å (180°), all opposed.", "This is the lowest state found from 17 collinear starts. The list's distances and energies, per Pd or U atom, are from rougher runs with fewer k-points, on the structure relaxed from parallel spins. With the two compared states relaxed and with the full k-points, this state lies 24 meV per Pd or U atom below parallel spins. The list leaves out further states, from −16.7 up.", "In its magnetic order, a distortion shifts atoms by up to 0.02 Å, which is averaged out in the structure that is given."]}}